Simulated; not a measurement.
{"formula": "Ca2VO3(AsO4)", "space_group": "Cm", "property": "piezoelectric response", "method": {"name": "r²SCAN, from the Berry phases and stresses of strained cells, the Born charges and the vibrations at Γ, at 0 K", "program": "dft", "known_error": "In our tests of r²SCAN on three crystals like wurtzite, d₃₃ was 2 to 20% from the measured one, and a soft crystal's coefficients, or those whose electrons' and atoms' parts largely cancel, can be much further off."}, "notes": ["The coefficients are the independent ones of one domain, in Voigt's notation, with x along a and y in the plane of a and b. e is for a held strain, and d for a free crystal. Both change sign in the inverted crystal.", "The remaining notes are on the crystal's structure and ground state.", "In our tests on thirteen oxides of pentavalent V, the gap in r²SCAN was from 13% narrower than the measured one to 30% wider, and more often wider."], "values": {"largest_longitudinal_e_C_per_m2": 0.26, "largest_longitudinal_d_pC_per_N": 1.8, "largest_shear_d_pC_per_N": 3.2, "size_of_hydrostatic_d_pC_per_N": 0.8, "largest_longitudinal_g_mV_m_per_N": 24.2, "largest_thickness_coupling_k2_percent": 0.5, "largest_shear_thickness_coupling_k2_percent": 0.4, "largest_clamped_film_e31f_C_per_m2": 0.15, "largest_harvesting_figure_GPa": 0.32, "e_C_per_m2": {"e11": -0.17, "e12": 0.03, "e13": 0.01, "e15": 0.08, "e24": -0.09, "e26": -0.07, "e31": 0.15, "e32": -0.05, "e33": 0.11, "e35": -0.05}, "d_pC_per_N": {"d11": -1.3, "d12": 0.3, "d13": 0.6, "d15": 1.1, "d24": -1.4, "d26": -1.2, "d31": 0.9, "d32": -2.0, "d33": 1.7, "d35": -0.2}, "elastic_constants_GPa": {"C11": 155, "C12": 52.7, "C13": 66.4, "C22": 109, "C23": 73.7, "C33": 119, "C44": 50.0, "C55": 48.8, "C66": 33.9, "C15": -11.2, "C25": 23.9, "C35": 7.5, "C46": 17.1}}, "structure": {"cell": {"a": 7.16, "b": 9.282, "c": 4.926, "beta": 101.98}, "sites": [["Ca", "4b", 0, 0.1941, 0], ["V", "2a", 0.281, 0, 0.5876], ["As", "2a", 0.731, 0, 0.408], ["O", "2a", 0.1169, 0, 0.2874], ["O", "2a", 0.5083, 0, 0.4936], ["O", "2a", 0.8846, 0, 0.713], ["O", "4b", 0.2392, 0.3496, 0.2229], ["O", "4b", 0.2633, 0.1491, 0.777]], "relaxed_in": "r²SCAN", "starting_structure": "a calculated one from the Open Quantum Materials Database"}, "ground_state": {"method": "r²SCAN", "program": "dft", "energy_above_hull_meV_per_atom": 0, "magnetic_order": "none"}, "notes_on_the_results": {"notes": ["The longitudinal e is largest in size along (x, y, z) = (−0.86, 0.00, 0.52), at +0.26 C/m². Of that, +0.03 comes from the electrons with the atoms held, and +0.23 from the atoms' shifts, to which the vibration at 464 cm⁻¹ (47% O, 28% V and 24% As, by kinetic energy) gives +0.14.", "A plate's most nearly longitudinal thickness vibration has a coupling k² of up to 0.5%, with the plate's normal along (x, y, z) = (−0.79, 0.00, 0.62). Along it, the static permittivity with the cell held is 9.4, and the stiffness against stretching is 162 GPa. A shear thickness vibration's k² is up to 0.4%, with the normal along (x, y, z) = (−0.43, 0.69, 0.58). Its motion is along (x, y, z) = (0.89, 0.44, 0.13), with an e of 0.14 C/m² in size and a stiffness at zero field of 59.3 GPa. The static permittivity along that normal is 8.4.", "In a film that its substrate holds in the plane, the transverse coefficient e₃₁,f, which is the charge on its faces for a stretch in the plane, is up to 0.15 C/m² in size, with the film's normal along (x, y, z) = (0.26, 0.82, 0.51). With that normal, e₃₁,f is +0.15 C/m² for a stretch along (x, y, z) = (0.37, −0.58, 0.73), against +0.07 for one across that. Of the +0.15, +0.19 comes from the electrons with the atoms held, and −0.04 from the atoms' shifts. The harvesting figure e₃₁,f²/ε is up to 0.32 GPa, with the normal along (x, y, z) = (0.26, 0.82, 0.51), where the film's relative permittivity is 7.7.", "In size, the largest longitudinal d is 1.8 pC/N, along (x, y, z) = (−0.91, 0.00, 0.41). The largest voltage coefficient g of a plate with electrodes on its faces, which is d over the free crystal's permittivity, both along its normal, is 24.2 mV m/N, along (x, y, z) = (0.25, 0.00, 0.97). The largest shear coefficient of any cut is 3.2 pC/N in size, with the field along (x, y, z) = (0.13, 0.53, 0.84), and the shear in a plane that contains the field. The hydrostatic coefficient, which is the polarisation that an equal pressure on all sides gives, is 0.8 pC/N in size."]}, "run_times": {"this_property": ["r²SCAN DFPT Γ-point phonons, permittivity and Born charges with their ground state (11 atoms, 60 k-points, further k-points of its own for the field's response): 29 s on 16 vCPUs (AMD EPYC).", "r²SCAN single point with Berry-phase polarisation, 9 runs (11 atoms, 5×5×5 k-mesh): 13 to 20 s each on 4 vCPUs, summing to 2.5 min.", "Together these used 18 vCPU-minutes."]}}